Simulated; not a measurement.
{"formula": "CoRhSn4", "space_group": "I4/mcm", "property": "electric field gradients and quadrupole couplings", "method": {"name": "r²SCAN", "program": "dft", "known_error": "In our tests on 74 crystals, none a known magnet or with a U, 83 quadrupole couplings lay typically 10% from the measured ones, but small ones can be far off, and in four salts with nearly degenerate d orbitals Fe's Mössbauer splittings were mostly 1.6 to 3 times too large."}, "notes": ["Spin–orbit coupling is left out, which can move the gradients at and beside Sn. In our tests it moved some heavy elements' by next to nothing, and Bi's in Bi₂Se₃ by over half.", "The gradients are those of the magnetic state, whose order, uneven filling of the orbitals or slight distortion can give a site a gradient or an asymmetry that the structure's symmetry forbids.", "The remaining notes are on the crystal's structure and ground state.", "r²SCAN puts the magnetic metals Cr, Fe and Co too low in energy beside many of their compounds, so one that has been made can seem unstable, most of all where that element is among its competing phases. r²SCAN puts grey tin, the reference for Sn, about 0.1 eV per atom too far below white tin, the metal (against the real difference in Mehl et al., arXiv:2010.07168). So a metal's formation energy can be about 0.1 eV too high for each Sn atom, as our fit to measured intermetallics also finds, with a wide scatter. That changes its energy above the hull only where elemental Sn is a competing phase.", "r²SCAN can give a metal moments that are too large, or that the real one lacks, and can choose the wrong order."], "caution": "Some of these results are doubtful; see the notes after them.", "values": {"sites": null}, "structure": {"cell": {"a": 6.424, "c": 11.488}, "sites": [["Co", "4c", 0, 0, 0], ["Rh", "4a", 0, 0, 0.25], ["Sn", "16l", 0.1628, 0.6628, 0.1293]], "relaxed_in": "r²SCAN", "starting_structure": "a calculated one from the Alexandria database"}, "ground_state": {"method": "r²SCAN", "program": "dft", "energy_above_hull_meV_per_atom": 117, "magnetic_order": "antiferromagnetic"}, "notes_on_the_results": {"notes": ["The gradients are for atoms at rest. Vzz is the tensor's principal value of largest size, in 10²¹ V/m², and η its asymmetry. C_Q is the size of eQVzz/h, for ⁵⁹Co, which has spin 7/2 and Q = +420 mb (Stone, IAEA, INDC(NDS)-0833, 2021). None is given as a value, since a gradient at Co didn't settle.", "The gradient at Co didn't settle, since its Vzz of about +0.62 changes by 0.19 on a coarser mesh of k-points.", "Vzz at other sites: Rh −0.11, Sn −6.61. Vzz at Rh is unsure, since it changes much with the k-points.", "At another element's site that isn't called unsure, a coarser mesh of k-points may change the gradient by up to a quarter, or by 0.04 × 10²¹ V/m² where it is small."]}, "run_times": {"this_property": ["r²SCAN single point with electric field gradients, 2 runs (12 atoms, spin-polarised): 21 s (432 k-points) and 41 s (800 k-points) on 16 vCPUs (AMD EPYC)."]}}